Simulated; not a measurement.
{"formula": "SbP2O6F", "space_group": "C2/c", "property": "effective masses", "method": {"name": "r²SCAN without spin–orbit coupling or phonons, as the bare bands' conductivity masses, averaged over each edge's carriers at 300 K", "program": "The DFT code and BoltzTraP2 26.3.1", "known_error": "In our tests against HSE06 with spin–orbit coupling, r²SCAN's mean masses were 8% off for the electrons of 12 semiconductors and 13% off for the holes of nine, which were mostly too light."}, "notes": ["A carrier's mass is the harmonic mean over directions.", "The distance to the next band is the least at one k-point, among the states within 0.1 eV of the edge.", "Spin–orbit coupling on its heavy atoms can change the masses markedly.", "Values are capped at 50 mₑ. A heavier mass is only rough, and the interpolation's noise can make it far too light.", "Coordinates of k are in the reciprocal axes of the conventional cell.", "The remaining notes are on the crystal's structure and ground state.", "The gap in r²SCAN is typically 20 to 30% too narrow, by our tests."], "caution": "The crystal's structure or ground state is in some doubt; see the notes after the results.", "values": {"electron_mass_mₑ": 1.5, "electron_masses_by_direction_mₑ": {"along c": 0.5, "normal to the bc plane": 23, "along b": "over 50"}, "electron_density_of_states_mass_mₑ": 6.5, "effective_density_of_conduction_states_at_300_K_per_cm3": 4.2e+20, "conduction_bottom_at": "zone-boundary point k = (0.5, 0.5, −0.5)", "distance_to_the_next_conduction_band_eV": 0.0, "hole_mass_mₑ": 2.0, "hole_masses_by_direction_mₑ": {"at 11° from c": 0.94, "at 11° from the normal to the bc plane": 3.2, "along b": 11}, "hole_density_of_states_mass_mₑ": 4.0, "effective_density_of_valence_states_at_300_K_per_cm3": 2e+20, "valence_top_at": "near k = (1.18, 0, −0.47)", "distance_to_the_next_valence_band_eV": 0.0}, "structure": {"cell": {"a": 13.266, "b": 11.79, "c": 4.379, "beta": 116.12}, "sites": [["Sb", "4e", 0, 0.2394, 0.25], ["P", "8f", 0.2348, 0.0802, 0.5316], ["O", "8f", 0.1121, 0.1094, 0.4162], ["O", "8f", 0.1782, 0.3378, 0.265], ["O", "8f", 0.2485, 0.4583, 0.7903], ["F", "4e", 0, 0.7906, 0.25]], "relaxed_in": "r²SCAN", "starting_structure": "a calculated one from the Alexandria database"}, "ground_state": {"method": "r²SCAN", "program": "dft", "energy_above_hull_meV_per_atom": 41, "magnetic_order": "none"}, "notes_on_the_results": {"notes": ["Electrons, whose edge lies at the zone-boundary point k = (0.5, 0.5, −0.5): 0.50 mₑ along c, 23.3 normal to the bc plane and 590 along b, with a harmonic mean of 1.46. Their density-of-states mass, with all bands and valleys, is 6.55 mₑ. At the edge's own wavevector, the next band lies 0.05 eV higher. Among the states within 0.1 eV of the edge, that vertical distance falls to zero.", "The remaining notes are on the crystal's structure and ground state.", "The crystal's relaxation moved far from the starting structure."]}, "run_times": {"this_property": ["r²SCAN single point with band energies, 6 runs (20 atoms, 30 k-points): from 9 s (bands at 60 k-points) to 17 s (bands at 320 k-points) on 16 vCPUs (AMD EPYC), summing to 85 s.", "r²SCAN single point with band energies (20 atoms, 30 k-points, bands at 1 k-point): 10 s on 4 vCPUs (AMD EPYC).", "BoltzTraP2, band interpolation and Boltzmann transport (20 atoms, 4 bands, 543 irreducible k-points): 20 s on 4 vCPUs (Intel Xeon).", "Together these used 25 vCPU-minutes."]}}